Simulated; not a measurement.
{"formula": "ZrMnFe", "space_group": "Imma", "property": "Bader charges", "method": {"name": "r²SCAN, with Bader's analysis of the density", "program": "our DFT code", "known_error": "In our tests on over 100 crystals, our DFT code's and VASP's mean charges of an element differed by 0.01 e in the median, and by about 0.3 e at most, in perchlorates, where our DFT code's match a calculation with all the electrons."}, "notes": ["A Bader charge is not an oxidation state: in a salt it's usually smaller, and in an alloy it also counts how the atoms share the space.", "Our own script averages the atoms' charges, and gives any maximum of the density on a bond between two like atoms of a non-metal or metalloid to those atoms.", "Electrons between the atoms, as in an electride, count as an atom's unless the density has a maximum there.", "The remaining notes are on the crystal's structure and ground state.", "r²SCAN puts the magnetic metals Cr, Fe and Co too low in energy beside many of their compounds, so one that has been made can seem unstable, most of all where that element is among its competing phases.", "r²SCAN can give a metal moments that are too large, or that the real one lacks, and can choose the wrong order."], "caution": "The crystal's structure or ground state is in some doubt; see the notes after the results.", "structure": {"cell": {"a": 4.976, "b": 5.187, "c": 7.127}, "sites": [["Zr", "4e", 0, 0.25, 0.6235], ["Mn", "4a", 0, 0, 0], ["Fe", "4c", 0.25, 0.25, 0.25]], "relaxed_in": "r²SCAN", "starting_structure": "a calculated one from the Alexandria database"}, "values": {"mean_charges_e": {"Zr": 1.25, "Mn": -0.46, "Fe": -0.78}, "mean_basin_volumes_Å3": {"Zr": 15.0, "Mn": 15.2, "Fe": 15.8}}, "ground_state": {"method": "r²SCAN", "program": "our DFT code", "energy_above_hull_meV_per_atom": 53, "magnetic_order": "ferrimagnetic"}, "notes_on_the_results": {"notes": ["The remaining notes are on the crystal's structure and ground state.", "Another structure of this formula, one from the Materials Project in space group Amm2, lies 11 meV per atom below the crystal."]}, "run_times": {"this_property": ["Our DFT code, r²SCAN single point with Bader charges (6 atoms, 10×10×10 k-mesh, spin-polarised): 2.4 min on 4 vCPUs (Intel Xeon)."]}}